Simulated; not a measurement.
{"formula": "Rb3PbGe2Cl9", "space_group": "P-3m1", "property": "electric field gradients and quadrupole couplings", "method": {"name": "r²SCAN+rVV10", "program": "dft", "known_error": "In our tests on 74 crystals, 83 quadrupole couplings of various elements lay typically 10% from the measured ones, and within 25% four times in five, though small ones can be far off."}, "notes": ["The gradients are for atoms at rest. Vzz is the tensor's principal value of largest size. A coupling is the size of eQVzz/h, for the isotope's tabulated quadrupole moment Q (Stone, IAEA, INDC(NDS)-0833, 2021). A site's number counts its element's sites in the structure's order.", "Spin–orbit coupling is left out, which can move the gradients at and beside Pb. In our tests it moved some heavy elements' by next to nothing, and Bi's in Bi₂Se₃ by over half.", "We haven't compared a gradient at Pb with measurement, so the known error doesn't cover it.", "The remaining notes are on the crystal's structure and ground state.", "Without spin–orbit coupling, the gap in r²SCAN+rVV10 of a compound of Pb, Bi or Po can be far wider than the real one, as it is in PbTe and Bi₂Te₃.", "With spin–orbit coupling a gap in r²SCAN+rVV10 is usually too narrow, so it needn't be nearer the real one than the gap without."], "structure": {"cell": {"a": 7.495, "c": 9.353}, "sites": [["Rb", "1a", 0, 0, 0], ["Rb", "2d", "1/3", "2/3", 0.3052], ["Pb", "1b", 0, 0, 0.5], ["Ge", "2d", "1/3", "2/3", 0.8404], ["Cl", "3e", 0.5, 0, 0], ["Cl", "6i", 0.1721, 0.8279, 0.6805]], "relaxed_in": "r²SCAN+rVV10", "starting_structure": "a calculated one from the Alexandria database"}, "values": {"sites": {"Rb1": {"Vzz_1e21_V_per_m2": 0.181, "asymmetry": 0.0, "isotope": "87Rb", "quadrupole_coupling_size_MHz": 0.585, "highest_NQR_line_MHz": 0.293}, "Rb2": {"Vzz_1e21_V_per_m2": 0.162, "asymmetry": 0.0, "isotope": "87Rb", "quadrupole_coupling_size_MHz": 0.523, "highest_NQR_line_MHz": 0.262}, "Pb": {"Vzz_1e21_V_per_m2": -2.81, "asymmetry": 0.0}, "Ge": {"Vzz_1e21_V_per_m2": -0.054, "asymmetry": 0.0, "isotope": "73Ge", "quadrupole_coupling_size_MHz": 0.256, "highest_NQR_line_MHz": 0.043}, "Cl1": {"Vzz_1e21_V_per_m2": 11.5, "asymmetry": 0.03, "Vzz_axis": "towards a neighbouring Ge", "isotope": "35Cl", "quadrupole_coupling_size_MHz": 22.6, "highest_NQR_line_MHz": 11.3}, "Cl2": {"Vzz_1e21_V_per_m2": 10.8, "asymmetry": 0.05, "Vzz_axis": "along its bonds to Ge and Pb", "isotope": "35Cl", "quadrupole_coupling_size_MHz": 21.2, "highest_NQR_line_MHz": 10.6}}}, "ground_state": {"method": "r²SCAN+rVV10", "program": "dft", "energy_above_hull_meV_per_atom": 64, "magnetic_order": "none"}, "notes_on_the_results": {"notes": ["By Löwdin's projections, Cl1's p orbital along the axis of Vzz holds 1.65 electrons, and the two across it 1.93 each on average; Cl2's p orbital along the axis of Vzz holds 1.66 electrons, and the two across it 1.93 each on average. These counts move charge from anions to cations, so they compare only between sites with like neighbours, and to about 0.03 electron. In our tests such counts followed large changes of a gradient, but not always those of about 10%."]}, "run_times": {"this_property": ["r²SCAN+rVV10 single point with electric field gradients (15 atoms, 100 k-points): 37 s on 4 vCPUs (Intel Xeon).", "r²SCAN+rVV10 single point (15 atoms, 100 k-points): 38 s on 4 vCPUs (Intel Xeon).", "Together these used 5.0 vCPU-minutes."]}}